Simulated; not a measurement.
{"material": "amorphous SiO₂/largely crystalline HfO₂ with an oxide layer of 75% Sc and 25% La", "family": "dipole layers between amorphous silica and largely crystalline hafnia", "design": {"dopant": "La", "codopant": "Sc", "share": 75}, "added_cations_1e14_per_cm2": {"La": 1.81, "Sc": 5.44}, "method": "Learned potentials made this structure. NEP89 quenched the two films, and PET-MAD relaxed them, and then, with every mass set to 25 u, melted the middle of the stack at 5000 K, held it at 3200 K for 4.5 ps, cooled it to 1400 K in 9 ps and then to 100 K, and relaxed it. r²SCAN at 500 eV (PAW, Γ point, dipole correction) then relaxed it for up to 12 steps, towards 0.12 eV/Å. Atoms tagged 0 stayed where the potentials put them, and those tagged 2 moved as one body. The undoped stacks' and crystalline oxides' values were calculated beforehand in the DFT code, with the same PAW files. A threshold shift is the vacuum step of a blank, which is the same stack with a layer of HfO₂, less this stack's.", "check_against_measurements": "This method missed its check: for six elements, differences between mean shifts were 0.32 V off, where 0.25 was allowed and predicting no change gives 0.44. That supports a large change's direction, and not its size. The other quantities are unchecked. Measured with Sc alone, in other stacks: −0.05 V for a whole film of its oxide, with fixed charge taken out (Adachi et al., ECS Transactions 11(4), 157, 2007).", "limits": "There is no silicon channel, gate metal or fixed charge, and the layer was put at the interface by hand. The potentials have no explicit long-range electrostatics. PET-MAD's energies favour large dipoles more than r²SCAN's do, so it probably exaggerates differences between layers. The slab's free faces can set its gap. The melt's height is fixed by an assumed volume for each oxide, which the added thickness mostly repeats.", "note": "This is one small glass. Its step scatters from glass to glass by 0.6 to 1.2 V, depending on the layer, so only the mean of many is a prediction. A state's shares are as the DFT code divides it among the atoms, and another division would give other shares.", "zero_of_the_shifts": "The blank only adds HfO₂ to HfO₂, which should shift nothing, yet its vacuum step lies 0.26 ± 0.05 V from that of the stack with no layer, for an unknown cause. So the zero of these shifts is unsure by about that much, and those from the blank were mostly more negative than the measured ones.", "threshold_shift_of_all_cells_V": {"mean": -0.344, "standard_error": 0.061, "cells": 128, "mean_from_the_stack_with_no_layer": -0.079}, "r2SCAN": {"vacuum_step_hafnia_less_silica_eV": -1.841, "slab_gap_eV": 4.15, "highest_filled_state_shares": {"O": 0.95, "Si": 0.04, "Hf": 0.0, "La": 0.0, "Sc": 0.01}, "lowest_empty_state_shares": {"O": 0.38, "Si": 0.0, "Hf": 0.59, "La": 0.0, "Sc": 0.03}, "threshold_shift_V": 0.233, "largest_force_left_eV_per_angstrom": 0.047, "dopants": {"La": {"effective_coordination_number": 5.71, "oxygen_bond_angstrom": 2.433, "share_of_its_oxygens_on_Si": 0.17, "share_of_its_oxygens_on_Hf": 0.83}, "Sc": {"effective_coordination_number": 5.0, "oxygen_bond_angstrom": 2.083, "share_of_its_oxygens_on_Si": 0.5, "share_of_its_oxygens_on_Hf": 0.6}}, "Si_O_Si_bridges": 41, "oxygens_on_one_Si": 14, "O_O_bonds": 0}, "structure_from_the_learned_potentials": {"cell_angstrom": [10.5, 10.5, 29.0], "elements": "O O O Si O Si O Si O O O Si Si O Si O Si O O Si O O O Si Si O O O Si Si O Si O Si O Si O Si O Si O O Si O Si O O O O Si O O O O O O O O O O Si O Si O Si O O O O O Si O Hf Hf O Hf O O O O O O Hf O Hf Hf O Hf O Hf O O O O O Hf Hf Hf O O Hf O Hf O O O O Hf Hf O O O Hf O O O Hf O O Hf O O O Hf O O O O O O Hf O Hf O O O Hf O O Hf O O Hf O La O O Sc O O O O O O Sc O Sc Sc O Sc La Sc O O", "tags": "11101001101000111110100100000011100101010110010010110101001111001000111022211212212212111122111211121212112121212212112221222121211121221212122111111111111111111111", "positions_angstrom": [[2.466, 5.624, 9.92], [2.34, 0.607, 14.743], [4.436, 0.903, 9.989], [3.048, 6.274, 8.581], [5.528, 5.574, 9.898], [3.704, 4.766, 6.116], [3.866, 1.414, 7.627], [3.642, 1.939, 10.993], [2.978, 9.237, 12.911], [5.513, 8.206, 5.501], [3.055, 3.798, 13.974], [8.765, 9.824, 6.434], [5.03, 0.634, 8.443], [2.208, 0.648, 5.678], [1.872, 9.041, 11.737], [6.132, 8.473, 12.809], [5.64, 6.993, 9.175], [7.34, 6.204, 12.165], [8.358, 1.556, 10.0], [8.962, 6.721, 6.625], [3.444, 5.723, 12.33], [8.94, 5.704, 7.905], [10.147, 10.12, 5.59], [2.099, 5.936, 11.435], [7.987, 1.631, 8.421], [7.657, 6.452, 5.655], [0.04, 3.918, 9.062], [5.44, 9.821, 7.552], [5.764, 9.775, 5.945], [8.961, 4.293, 8.702], [2.283, 2.637, 10.425], [7.077, 7.764, 11.728], [0.605, 1.368, 9.098], [3.611, 1.467, 6.026], [2.461, 5.691, 5.513], [4.098, 4.312, 12.821], [8.666, 0.412, 7.624], [8.984, 9.907, 16.158], [1.766, 6.825, 7.76], [0.816, 10.284, 9.224], [6.324, 6.992, 7.699], [8.109, 4.393, 10.015], [3.507, 0.118, 13.656], [6.371, 1.542, 8.494], [6.106, 6.777, 6.093], [0.478, 9.645, 12.438], [8.414, 3.063, 7.772], [5.112, 5.533, 5.69], [2.002, 9.832, 10.305], [1.471, 6.856, 6.151], [6.486, 7.958, 10.208], [9.988, 9.7, 10.009], [4.819, 0.511, 5.35], [0.99, 4.888, 11.938], [8.879, 8.308, 7.03], [4.472, 3.284, 11.531], [3.632, 4.993, 7.737], [3.628, 3.132, 5.704], [1.636, 7.488, 11.492], [4.858, 10.474, 14.51], [9.533, 9.727, 11.566], [5.601, 4.67, 13.23], [1.202, 9.896, 6.096], [1.726, 8.403, 5.616], [8.751, 2.078, 11.488], [1.096, 9.805, 7.7], [4.09, 7.516, 8.78], [7.354, 10.024, 5.617], [7.745, 3.022, 12.269], [10.311, 2.582, 11.354], [0.704, 2.732, 9.984], [10.402, 6.494, 5.883], [4.085, 9.406, 23.216], [9.342, 9.401, 23.228], [5.231, 0.653, 23.65], [7.94, 9.395, 19.474], [1.656, 4.134, 19.836], [0.305, 2.401, 21.832], [9.704, 9.278, 14.821], [5.557, 5.905, 21.831], [5.228, 4.156, 23.646], [6.44, 9.335, 18.112], [4.081, 5.902, 23.216], [8.087, 2.401, 21.646], [5.57, 7.52, 17.954], [1.422, 0.653, 22.114], [4.243, 2.799, 16.63], [3.15, 5.859, 19.456], [0.57, 2.474, 14.318], [8.096, 6.014, 19.558], [0.308, 9.403, 21.833], [8.083, 5.904, 21.645], [7.453, 10.238, 15.751], [9.755, 2.786, 18.502], [1.315, 9.477, 18.15], [1.417, 7.652, 22.11], [5.586, 4.164, 17.458], [3.064, 2.324, 19.466], [1.628, 7.614, 20.011], [2.791, 0.658, 23.589], [0.343, 0.796, 18.297], [10.484, 7.647, 23.644], [0.621, 4.212, 18.032], [5.227, 7.653, 23.647], [6.788, 7.613, 19.99], [9.272, 0.506, 19.449], [8.046, 0.653, 23.607], [7.289, 5.37, 14.197], [4.082, 2.402, 23.218], [4.966, 8.087, 16.12], [2.83, 5.899, 21.627], [9.276, 7.784, 19.724], [1.419, 4.151, 22.111], [2.836, 9.414, 21.629], [0.423, 7.362, 16.404], [5.562, 9.406, 21.837], [7.995, 2.277, 19.494], [9.286, 5.103, 14.302], [2.788, 4.154, 23.585], [9.339, 2.398, 23.228], [0.302, 5.9, 21.828], [4.048, 7.76, 19.241], [8.042, 7.654, 23.602], [6.673, 4.154, 22.128], [10.484, 4.15, 23.646], [7.31, 4.151, 20.013], [2.835, 2.401, 21.628], [7.661, 7.195, 14.891], [2.788, 7.655, 23.579], [3.965, 0.629, 18.901], [0.281, 7.653, 18.403], [1.352, 4.346, 16.056], [9.337, 5.899, 23.227], [10.028, 0.702, 16.329], [8.041, 4.152, 23.602], [8.091, 9.411, 21.646], [0.596, 4.432, 13.816], [10.489, 0.65, 23.649], [4.229, 3.993, 19.346], [6.677, 0.654, 22.131], [1.764, 2.3, 17.782], [5.562, 2.403, 21.838], [6.672, 7.654, 22.128], [9.116, 9.1, 17.577], [5.472, 0.676, 16.988], [4.258, 5.808, 17.568], [3.418, 1.16, 12.403], [2.482, 2.657, 15.615], [6.807, 5.914, 18.022], [6.707, 2.48, 17.939], [1.594, 0.805, 19.997], [9.731, 5.623, 18.424], [8.982, 0.601, 12.284], [1.107, 6.384, 14.15], [0.318, 0.562, 14.275], [6.865, 0.653, 20.046], [2.823, 9.441, 19.562], [9.852, 7.205, 14.801], [6.458, 4.531, 15.757], [6.587, 4.492, 11.171], [2.592, 6.536, 15.849], [6.26, 8.82, 14.703], [8.576, 8.479, 11.836], [1.756, 6.047, 18.055]]}, "structure_after_r2SCAN": {"cell_angstrom": [10.5, 10.5, 29.0], "elements": "O O O Si O Si O Si O O O Si Si O Si O Si O O Si O O O Si Si O O O Si Si O Si O Si O Si O Si O Si O O Si O Si O O O O Si O O O O O O O O O O Si O Si O Si O O O O O Si O Hf Hf O Hf O O O O O O Hf O Hf Hf O Hf O Hf O O O O O Hf Hf Hf O O Hf O Hf O O O O Hf Hf O O O Hf O O O Hf O O Hf O O O Hf O O O O O O Hf O Hf O O O Hf O O Hf O O Hf O La O O Sc O O O O O O Sc O Sc Sc O Sc La Sc O O", "tags": "11101001101000111110100100000011100101010110010010110101001111001000111022211212212212111122111211121212112121212212112221222121211121221212122111111111111111111111", "positions_angstrom": [[2.499, 5.565, 9.888], [2.207, 0.459, 14.603], [4.426, 0.863, 9.98], [3.048, 6.274, 8.581], [5.497, 5.559, 9.863], [3.704, 4.766, 6.116], [3.866, 1.414, 7.627], [3.602, 1.897, 10.949], [2.942, 9.141, 12.762], [5.513, 8.206, 5.501], [2.953, 3.726, 13.818], [8.765, 9.824, 6.434], [5.03, 0.634, 8.443], [2.208, 0.648, 5.678], [1.817, 8.978, 11.613], [6.047, 8.383, 12.651], [5.628, 6.98, 9.149], [7.322, 6.124, 12.07], [8.332, 1.527, 10.002], [8.962, 6.721, 6.625], [3.333, 5.717, 12.296], [8.94, 5.704, 7.905], [10.147, 10.12, 5.59], [2.011, 5.901, 11.357], [7.987, 1.631, 8.421], [7.657, 6.452, 5.655], [0.04, 3.918, 9.062], [5.44, 9.821, 7.552], [5.764, 9.775, 5.945], [8.961, 4.293, 8.702], [2.239, 2.59, 10.41], [7.066, 7.679, 11.644], [0.526, 1.373, 9.102], [3.611, 1.467, 6.026], [2.461, 5.691, 5.513], [4.006, 4.289, 12.712], [8.666, 0.412, 7.624], [8.805, 9.755, 15.866], [1.766, 6.825, 7.76], [0.761, 10.292, 9.194], [6.324, 6.992, 7.699], [8.103, 4.348, 10.014], [3.399, 0.018, 13.541], [6.371, 1.542, 8.494], [6.106, 6.777, 6.093], [0.439, 9.576, 12.337], [8.414, 3.063, 7.772], [5.112, 5.533, 5.69], [1.966, 9.836, 10.238], [1.471, 6.856, 6.151], [6.528, 7.93, 10.125], [9.932, 9.672, 9.947], [4.819, 0.511, 5.35], [0.906, 4.808, 11.737], [8.879, 8.308, 7.03], [4.426, 3.254, 11.449], [3.632, 4.993, 7.737], [3.628, 3.132, 5.704], [1.527, 7.444, 11.331], [4.739, 10.353, 14.394], [9.483, 9.671, 11.5], [5.496, 4.68, 13.116], [1.202, 9.896, 6.096], [1.726, 8.403, 5.616], [8.702, 2.046, 11.486], [1.096, 9.805, 7.7], [4.09, 7.516, 8.78], [7.354, 10.024, 5.617], [7.693, 2.982, 12.281], [10.261, 2.566, 11.366], [0.666, 2.733, 9.991], [10.402, 6.494, 5.883], [3.871, 9.271, 22.878], [9.128, 9.266, 22.89], [5.018, 0.518, 23.312], [7.737, 9.247, 19.133], [1.455, 3.998, 19.509], [0.091, 2.266, 21.493], [9.542, 9.144, 14.545], [5.343, 5.77, 21.492], [5.014, 4.02, 23.307], [6.241, 9.162, 17.765], [3.867, 5.767, 22.877], [7.874, 2.266, 21.307], [5.353, 7.364, 17.665], [1.209, 0.518, 21.775], [4.065, 2.682, 16.494], [2.949, 5.713, 19.152], [0.491, 2.34, 14.141], [7.908, 5.887, 19.225], [0.094, 9.267, 21.494], [7.869, 5.769, 21.306], [7.284, 10.097, 15.475], [9.577, 2.657, 18.212], [1.116, 9.362, 17.827], [1.204, 7.516, 21.771], [5.471, 4.012, 17.278], [2.876, 2.202, 19.132], [1.407, 7.496, 19.689], [2.578, 0.522, 23.25], [0.152, 0.686, 17.991], [10.271, 7.512, 23.305], [0.423, 4.1, 17.707], [5.013, 7.518, 23.308], [6.573, 7.471, 19.66], [9.071, 0.352, 19.111], [7.832, 0.518, 23.268], [7.215, 5.204, 14.089], [3.868, 2.267, 22.879], [4.69, 7.845, 15.819], [2.616, 5.764, 21.288], [9.071, 7.643, 19.416], [1.205, 4.016, 21.772], [2.622, 9.278, 21.29], [0.291, 7.272, 16.092], [5.349, 9.27, 21.498], [7.827, 2.126, 19.18], [9.208, 4.978, 14.136], [2.574, 4.019, 23.246], [9.126, 2.263, 22.889], [0.089, 5.765, 21.489], [3.822, 7.627, 18.923], [7.828, 7.518, 23.263], [6.459, 4.018, 21.789], [10.27, 4.014, 23.307], [7.068, 4.016, 19.644], [2.621, 2.265, 21.289], [7.515, 7.041, 14.761], [2.574, 7.52, 23.24], [3.754, 0.489, 18.6], [0.084, 7.527, 18.083], [1.18, 4.235, 15.773], [9.123, 5.764, 22.888], [9.815, 0.569, 16.056], [7.828, 4.017, 23.263], [7.878, 9.275, 21.307], [0.485, 4.288, 13.607], [10.275, 0.515, 23.31], [4.045, 3.862, 19.129], [6.463, 0.519, 21.792], [1.564, 2.181, 17.458], [5.348, 2.268, 21.499], [6.458, 7.519, 21.79], [8.92, 8.922, 17.265], [5.308, 0.57, 16.72], [4.085, 5.625, 17.314], [3.362, 1.124, 12.355], [2.329, 2.534, 15.411], [6.635, 5.811, 17.695], [6.582, 2.302, 17.625], [1.391, 0.688, 19.672], [9.533, 5.502, 18.085], [8.965, 0.548, 12.254], [0.986, 6.273, 13.864], [0.172, 0.448, 14.084], [6.667, 0.505, 19.705], [2.616, 9.317, 19.229], [9.729, 7.084, 14.496], [6.38, 4.276, 15.585], [6.524, 4.438, 11.094], [2.487, 6.458, 15.558], [6.096, 8.644, 14.538], [8.553, 8.41, 11.795], [1.564, 5.918, 17.755]]}, "run_times": ["melt and quench of 2 cells with the learned potential PET-MAD, 64 runs (164 atoms): 1,986 to 5,424 s each on 4 vCPUs (AMD EPYC, Intel Xeon).", "r²SCAN relaxation, 128 runs (164 atoms): 110 to 802 s each on 16 vCPUs (AMD EPYC, Intel Xeon).", "HSE06 single point, 4 runs (164 atoms): 373 to 626 s each on 16 vCPUs (AMD EPYC, Intel Xeon)."]}